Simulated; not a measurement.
{"series": "Ions by the loss of CO from MCp(CO)(NH3), in the gas", "what_changes": "the central atom, M", "about": "These values are gathered from the members' own records, and the series may have further members that aren't given here. A pair of members is compared in the methods that have both. The methods disagree on it if two put it in opposite orders, each by more than any stated margin, and it's otherwise too close to tell if one is within that margin. Signs are counted likewise. A percentage is null where the mean size is within the margin. Agreement between methods doesn't show that they're right.", "quantities": [{"quantity": "the threshold at 0 K of dissociative ionisation, in eV", "methods_and_checks": ["A threshold is the least energy that an electron has to bring for the parts at rest, with no barrier or resonance calculated, and a negative one means that the step gives out energy. Single points in PySCF, in a triple-zeta basis with diffuse functions (quadruple zeta for CCSD(T)), on ωB97X-D3(BJ) structures, with a shared spin–orbit shift and, unless the value is vertical, zero-point energy. A member may never have been made. Each ion has the lowest form that any start reached. Other isomers weren't searched for, and may lie lower. The check that follows covers only the members that are marked as within it. On 16 measured thresholds of dissociative ionisation (of halomethanes, three hydrides and three carbonyls), ωB97M-V is off by a mean of 0.25 eV (2.1%), which passes the limit of 3% that was set beforehand, as do its trends."], "members": [{"member": "e⁻ + MnCp(CO)(NH3) → MnCp(NH3)⁺ + CO + 2 e⁻", "note": "The methods disagree on the spin of MnCp(CO)(NH3): the singlet is lower in B2GP-PLYP-D3(BJ), by up to 0.38 eV. The relaxed MnCp(CO)(NH3) is taken as the triplet in every method. The quintet of MnCp(CO)(NH3) lies too close to its triplet to be sure of its spin. Its own record has more doubts.", "ωB97M-V": 5.61, "PBE0-D3(BJ)": 5.73, "r²SCAN-D4": 6.46, "B2GP-PLYP-D3(BJ)": 5.32}, {"member": "e⁻ + CoCp(CO)(NH3) → CoCp(NH3)⁺ + CO + 2 e⁻", "note": "The methods disagree on the spin of CoCp(CO)(NH3): the singlet is lower in r²SCAN-D4 and B2GP-PLYP-D3(BJ), by up to 1.28 eV. The relaxed CoCp(CO)(NH3) is taken as the triplet in every method. In the reference determinant of B2GP-PLYP-D3(BJ), CoCp(CO)(NH3) is a mixture of spins (⟨S²⟩ is 2.51, against 2.00 for a pure triplet), which makes B2GP-PLYP-D3(BJ) less sure.", "ωB97M-V": 6.76, "PBE0-D3(BJ)": 6.97, "r²SCAN-D4": 7.49, "B2GP-PLYP-D3(BJ)": 6.69}, {"member": "e⁻ + IrCp(CO)(NH3) → IrCp(NH3)⁺ + CO + 2 e⁻", "note": "ωB97M-V lies 0.35 eV outside the other functionals' range for this value, so the main value is unsure. In smaller compounds of transition metals where it did so, CCSD(T) usually lay towards the others.", "ωB97M-V": 8.32, "PBE0-D3(BJ)": 8.67, "r²SCAN-D4": 8.86, "B2GP-PLYP-D3(BJ)": 8.77}], "agreement": {"margin": 0.05, "all methods": {"on_each_member's_sign": {"agree": 3, "disagree": 0}, "on_each_pair's_order": {"agree": 3, "disagree": 0}}, "PBE0-D3(BJ) against ωB97M-V": {"on_each_member's_sign": {"agree": 3, "disagree": 0}, "on_each_pair's_order": {"agree": 3, "disagree": 0}, "mean_difference": 0.227, "mean_absolute_difference_as_percent_of_the_mean_size": 3.3, "mean_absolute_difference_in_changes_between_members_as_percent_of_their_mean_size": 8.5}, "r²SCAN-D4 against ωB97M-V": {"on_each_member's_sign": {"agree": 3, "disagree": 0}, "on_each_pair's_order": {"agree": 3, "disagree": 0}, "mean_difference": 0.707, "mean_absolute_difference_as_percent_of_the_mean_size": 10.2, "mean_absolute_difference_in_changes_between_members_as_percent_of_their_mean_size": 11.4}, "B2GP-PLYP-D3(BJ) against ωB97M-V": {"on_each_member's_sign": {"agree": 3, "disagree": 0}, "on_each_pair's_order": {"agree": 3, "disagree": 0}, "mean_difference": 0.03, "mean_absolute_difference_as_percent_of_the_mean_size": 3.9, "mean_absolute_difference_in_changes_between_members_as_percent_of_their_mean_size": 27.3}}}, {"quantity": "the threshold at 0 K of dissociative attachment, with the electron on what remains, in eV", "methods_and_checks": ["A threshold is the least energy that an electron has to bring for the parts at rest, with no barrier or resonance calculated, and a negative one means that the step gives out energy. Single points in PySCF, in a triple-zeta basis with diffuse functions (quadruple zeta for CCSD(T)), on ωB97X-D3(BJ) structures, with a shared spin–orbit shift and, unless the value is vertical, zero-point energy. A member may never have been made. Each ion has the lowest form that any start reached. Other isomers weren't searched for, and may lie lower. Thresholds of attachment aren't checked against measurements."], "members": [{"member": "e⁻ + MnCp(CO)(NH3) → MnCp(NH3)⁻ (as loosely held pieces) + CO", "note": "MnCp(NH3)⁻ has 1 stretched or broken Mn–N bond (3.80 Å). Without the long bond, its pieces are C5H5Mn (Hirshfeld charge -0.92) and NH3 (Hirshfeld charge -0.08). So this value isn't comparable with an intact ion's. The methods disagree on the spin of MnCp(CO)(NH3): the singlet is lower in B2GP-PLYP-D3(BJ), by up to 0.38 eV. The relaxed MnCp(CO)(NH3) is taken as the triplet in every method. The quintet of MnCp(CO)(NH3) lies too close to its triplet to be sure of its spin. Its own record has more doubts.", "ωB97M-V": 0.24, "PBE0-D3(BJ)": 0.5, "r²SCAN-D4": 1.38, "B2GP-PLYP-D3(BJ)": -0.12}, {"member": "e⁻ + CoCp(CO)(NH3) → CoCp(NH3)⁻ (as loosely held pieces) + CO", "note": "CoCp(NH3)⁻ has 1 stretched or broken Co–N bond (5.40 Å). Without the long bond, its pieces are C5H5Co (Hirshfeld charge -0.96) and NH3 (Hirshfeld charge -0.04). So this value isn't comparable with an intact ion's. The methods disagree on the spin of CoCp(CO)(NH3): the singlet is lower in r²SCAN-D4 and B2GP-PLYP-D3(BJ), by up to 1.28 eV. The relaxed CoCp(CO)(NH3) is taken as the triplet in every method. In the reference determinant of B2GP-PLYP-D3(BJ), CoCp(CO)(NH3) is a mixture of spins (⟨S²⟩ is 2.51, against 2.00 for a pure triplet), which makes B2GP-PLYP-D3(BJ) less sure. Its own record has more doubts.", "ωB97M-V": 1.49, "PBE0-D3(BJ)": 1.72, "r²SCAN-D4": 2.04, "B2GP-PLYP-D3(BJ)": 1.06}, {"member": "e⁻ + IrCp(CO)(NH3) → IrCp(NH3)⁻ (rearranged) + CO", "note": "IrCp(NH3)⁻ has 1 stretched or broken Ir–C bond (3.09 Å). So this value isn't comparable with an intact ion's. In the reference determinant of B2GP-PLYP-D3(BJ), IrCp(NH3)⁻ is a mixture of spins (⟨S²⟩ is 1.20, against 0.75 for a pure doublet), which makes B2GP-PLYP-D3(BJ) less sure.", "ωB97M-V": 2.54, "PBE0-D3(BJ)": 2.81, "r²SCAN-D4": 2.82, "B2GP-PLYP-D3(BJ)": 3.04}], "agreement": {"margin": 0.05, "all methods": {"on_each_member's_sign": {"agree": 2, "disagree": 1}, "on_each_pair's_order": {"agree": 3, "disagree": 0}}, "PBE0-D3(BJ) against ωB97M-V": {"on_each_member's_sign": {"agree": 3, "disagree": 0}, "on_each_pair's_order": {"agree": 3, "disagree": 0}, "mean_difference": 0.253, "mean_absolute_difference_as_percent_of_the_mean_size": 17.8, "mean_absolute_difference_in_changes_between_members_as_percent_of_their_mean_size": 1.7}, "r²SCAN-D4 against ωB97M-V": {"on_each_member's_sign": {"agree": 3, "disagree": 0}, "on_each_pair's_order": {"agree": 3, "disagree": 0}, "mean_difference": 0.657, "mean_absolute_difference_as_percent_of_the_mean_size": 46.1, "mean_absolute_difference_in_changes_between_members_as_percent_of_their_mean_size": 37.4}, "B2GP-PLYP-D3(BJ) against ωB97M-V": {"on_each_member's_sign": {"agree": 2, "disagree": 1}, "on_each_pair's_order": {"agree": 3, "disagree": 0}, "mean_difference": -0.0967, "mean_absolute_difference_as_percent_of_the_mean_size": 30.2, "mean_absolute_difference_in_changes_between_members_as_percent_of_their_mean_size": 40.4}}}]}